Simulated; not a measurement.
{"material": "Fd-3m La₂Zr₂O₇(110) on Fm-3m Au(111)", "what": "A dielectric film's permittivity, and the inverse capacitance of its ideal interface, calculated in r²SCAN+rVV10", "check_against_measurements": "The interface capacitance from this method failed its check against measurements, so it is only an ideal, abrupt interface's and shouldn't be taken for a real device's. On six measured capacitors it did worse than guessing, being about 60 m²/F too low for two of amorphous Al₂O₃, for which sapphire stood in, and from 7 too low to 9 too high for the others. The permittivities were far better than guessing, but also missed the bars that were set beforehand: the static one through a few crystals with soft modes, and the electronic one narrowly.", "cell": {"method": "Both lattices are from r²SCAN+rVV10 in VASP, and the electrode is strained to fit the film. This is the pair's smallest fit, whose faces needn't be those that would grow. The learned potential PET-MAD, with D3's dispersion, relaxed 32 placings and chose the endings and how the two lie. r²SCAN+rVV10 in our DFT code then relaxed the stack to 0.01 eV/Å, within any symmetry that it nearly had, and with the electrode's last 3 Å held where that potential left it. The DFT runs have no spin. It wasn't searched for unstable modes, and nothing tests whether the two would react.", "film": {"bulk_lattice_lengths_A": [10.784, 10.784, 10.784], "atoms": 132, "thickness_between_outer_atoms_A": 23.2, "plane_at_the_interface_before_relaxing": "1 La and 1 Zr and 2 O"}, "electrode": {"bulk_lattice_lengths_A": [4.112, 4.112, 4.112], "atoms": 55, "thickness_between_outer_atoms_A": 9.5, "plane_at_the_interface_before_relaxing": "11 Au", "strain_in_the_plane": "+4.3% and −2.1%"}, "shortest_distance_across": "2.23 Å, from the electrode's Au to the film's O"}, "definitions": "The permittivity is along the film's normal. For a film of thickness t, 1/C per area is t/(ε ε₀) plus this one interface's inverse capacitance, and a capacitor's other interface adds its own. t counts from where the film would begin if all its atoms had the density of its middle, and each Å by which that plane is moved into the film adds 11.29/ε m²/F. A negative value only means that the film acts thinner than t. The added oxide thickness is the same quantity in Å of SiO₂. The electrode's imperfect screening is included. A small part of that, the Fermi level's rise within its bands, was worked out from its levels outside the program. Here t counts from 2.34 Å above the electrode's highest atom. Our DFT code's own output counts t from the input's dielectric_boundary, midway between the two sides, and lacks that small part, so it prints another value.", "with_relaxed_ions": {"method": "r²SCAN+rVV10, on 4×3 k-points with 0.15 eV of Gaussian smearing. A charged sheet over the film draws in 3×10¹² electrons per cm², and the values come from a straight line through the potential's change in the film. The ions relax in its field, at 0 K, with the film free along its normal and in shear but clamped in its plane. Constant forces cancel those that the first relaxation left.", "program": "Our DFT code (PAW, 500 eV)", "known_error": "The permittivity was a median of 4% from measurements at room temperature, on 39 crystals, but four of the five measured above 30 came out 18 to 110% too high. The inverse capacitance failed its check, and in trials on about 40 stacks a thicker film, a tighter relaxation or an electrode's finer k-mesh moved it by up to 0.8 m²/F, but for one that then fell into another structure.", "errors_from_the_lines_bend_and_any_leak_alone": {"permittivity": 0.2, "inverse_capacitance_m2_per_F": 0.04}, "static_permittivity": 28.0, "inverse_interface_capacitance_m2_per_F": 3.8, "added_oxide_thickness_A": 1.3}, "with_frozen_ions": {"method": "r²SCAN+rVV10, on 4×3 k-points with 0.15 eV of Gaussian smearing. A charged sheet over the film draws in 3×10¹² electrons per cm², and the values come from a straight line through the potential's change in the film. The ions are frozen.", "program": "Our DFT code (PAW, 500 eV)", "known_error": "The permittivity was 5% too high on average, against 36 measured crystals. This inverse capacitance wasn't compared with measurements. A k-mesh twice as fine moved it by up to 0.3 m²/F on ten electrodes. VASP repeated it within 0.5 on five of the six stacks that had a value in both codes.", "errors_from_the_lines_bend_and_any_leak_alone": {"permittivity": 0.01, "inverse_capacitance_m2_per_F": 0.1}, "electronic_permittivity": 4.48, "inverse_interface_capacitance_m2_per_F": 6.4, "added_oxide_thickness_A": 2.2}, "bulk_crystal": {"method": "The dielectric response of the film's bulk crystal in r²SCAN+rVV10, along the film's normal, at 0 K and in a fixed cell", "program": "our DFT code", "known_error": "Against measurements, the electronic value was 5% too high on average (41 crystals). The static one was a median of 5% off (43), but up to 60% too high where a mode is soft, and over three times too high in rutile.", "pressure_at_this_lattice_GPa": 0.1, "static_permittivity": 28.1, "electronic_permittivity": 4.48}, "structure": {"about": "As relaxed above. The first 132 atoms are the film's.", "cell_in_the_plane_A": [[7.625, 0.0], [0.0, 10.784]], "symbols": "O O La Zr O O La La Zr Zr O O O O O O O O O O La La Zr Zr O O O O La La Zr Zr O O O O O O O O O O La La Zr Zr O O O O La La Zr Zr O O O O O O O O O O La La Zr Zr O O O O La La Zr Zr O O O O O O O O O O La La Zr Zr O O O O La La Zr Zr O O O O O O O O O O La La Zr Zr O O O O La La Zr Zr O O O O O O O O La Zr O O Au Au Au Au Au Au Au Au Au Au Au Au Au Au Au Au Au Au Au Au Au Au Au Au Au Au Au Au Au Au Au Au Au Au Au Au Au Au Au Au Au Au Au Au Au Au Au Au Au Au Au Au Au Au Au", "positions_A": "2.25 2.93 40.87; 5.68 2.94 40.87; 7.77 4.39 40.66; 3.96 4.04 40.56; 5.45 5.57 40.35; 2.47 5.57 40.35; 5.88 1.56 38.86; 2.04 1.56 38.86; 5.78 6.75 38.73; 2.15 6.75 38.73; 7.77 3.12 38.82; 3.96 0.33 38.80; 3.96 7.69 38.81; 0.15 6.29 39.08; 3.96 3.38 38.72; 0.15 10.81 38.83; 5.59 5.52 37.20; 6.22 8.29 37.38; 1.71 8.29 37.38; 2.34 5.52 37.20; 3.96 9.59 37.14; 7.77 4.09 36.75; 3.96 4.15 36.77; 7.77 9.70 37.11; 2.38 2.86 36.54; 1.74 10.93 36.55; 6.19 10.93 36.55; 5.54 2.86 36.54; 2.03 7.00 35.00; 5.89 7.00 35.00; 2.06 1.47 34.98; 5.87 1.47 34.98; 3.96 8.30 35.08; 0.15 5.60 34.98; 0.15 2.40 34.99; 3.96 0.67 34.94; 0.15 8.75 35.06; 3.96 5.13 34.99; 1.73 0.16 33.40; 2.38 2.87 33.42; 5.54 2.87 33.42; 6.19 0.16 33.40; 0.15 4.26 33.06; 3.96 9.63 33.15; 0.15 9.59 33.14; 3.96 4.21 33.07; 6.20 8.25 32.80; 5.54 5.57 32.76; 2.38 5.57 32.76; 1.72 8.25 32.80; 5.87 1.52 31.19; 2.06 1.52 31.19; 5.86 6.92 31.19; 2.06 6.92 31.19; 0.15 2.88 31.18; 3.96 0.18 31.21; 3.96 7.81 31.20; 0.15 6.04 31.19; 3.96 3.34 31.18; 0.15 10.48 31.20; 5.54 5.58 29.61; 6.19 8.27 29.62; 1.73 8.27 29.62; 2.39 5.58 29.61; 3.96 9.60 29.31; 0.15 4.21 29.26; 3.96 4.23 29.26; 0.15 9.62 29.30; 2.38 2.88 28.95; 1.73 0.19 28.96; 6.20 0.19 28.96; 5.55 2.88 28.94; 2.06 6.92 27.38; 5.87 6.92 27.38; 2.05 1.52 27.38; 5.88 1.52 27.38; 3.96 8.27 27.39; 0.15 5.57 27.37; 0.15 2.41 27.37; 3.96 0.65 27.38; 0.15 8.74 27.38; 3.96 5.10 27.37; 1.73 0.18 25.81; 2.39 2.86 25.78; 5.54 2.86 25.78; 6.20 0.18 25.81; 0.15 4.23 25.44; 3.97 9.65 25.52; 0.15 9.60 25.48; 3.96 4.20 25.43; 6.20 8.26 25.15; 5.55 5.56 25.17; 2.38 5.56 25.16; 1.73 8.26 25.15; 5.84 1.60 23.57; 2.08 1.60 23.57; 5.88 6.86 23.59; 2.05 6.87 23.59; 0.15 2.90 23.52; 3.96 0.20 23.59; 3.97 7.78 23.58; 0.15 6.04 23.60; 3.96 3.36 23.53; 0.16 10.51 23.56; 5.55 5.56 22.02; 6.21 8.26 22.03; 1.73 8.27 22.03; 2.39 5.57 22.01; 3.97 9.44 21.82; 7.78 4.22 21.48; 3.97 4.30 21.49; 0.16 9.55 21.74; 2.37 2.91 21.26; 1.79 10.93 21.35; 6.14 10.93 21.36; 5.55 2.90 21.27; 2.09 6.91 19.68; 5.86 6.90 19.69; 1.96 1.44 19.85; 5.95 1.42 19.85; 3.98 8.48 19.75; 0.17 5.71 19.79; 7.77 2.35 19.73; 3.96 1.11 19.42; 0.17 8.73 19.81; 3.97 5.37 19.75; 1.65 10.91 18.32; 6.25 10.84 18.36; 3.92 9.91 17.95; 7.78 9.46 17.96; 6.17 8.16 17.63; 1.88 8.29 17.65; 6.26 9.33 6.00; 4.59 9.63 8.38; 4.98 7.95 10.71; 6.19 9.22 12.93; 4.51 9.66 15.03; 0.72 7.37 6.00; 6.67 7.67 8.38; 7.08 6.04 10.73; 0.53 7.25 13.18; 6.27 7.44 15.52; 3.49 8.35 6.00; 1.81 8.65 8.38; 2.20 6.97 10.71; 3.30 8.15 13.03; 1.74 8.55 15.39; 0.03 4.43 6.00; 5.97 4.73 8.38; 6.38 3.09 10.68; 7.43 4.33 13.03; 5.76 4.53 15.48; 2.80 5.41 6.00; 1.12 5.71 8.38; 1.51 4.06 10.69; 2.58 5.28 13.02; 0.86 5.48 15.45; 5.57 6.39 6.00; 3.89 6.69 8.38; 4.32 5.07 10.73; 5.43 6.33 13.12; 3.59 6.37 15.41; 6.96 1.48 6.00; 5.28 1.79 8.38; 5.71 0.12 10.67; 6.80 1.45 12.96; 5.12 1.72 15.39; 2.11 2.46 6.00; 0.43 2.77 8.38; 0.86 1.08 10.70; 1.91 2.42 13.00; 0.25 2.67 15.43; 4.88 3.45 6.00; 3.20 3.75 8.38; 3.60 2.14 10.66; 4.69 3.40 13.02; 3.00 3.59 15.47; 1.41 10.31 6.00; 7.36 10.61 8.38; 0.17 8.92 10.68; 1.32 10.17 13.03; 7.25 10.62 15.24; 4.18 0.50 6.00; 2.51 0.81 8.38; 2.93 9.90 10.69; 4.03 0.53 12.90; 2.37 0.79 15.34"}, "run_times": ["structure search with the learned potential PET-MAD and D3 (187 atoms): 400 s on 16 vCPUs (AMD EPYC).", "r²SCAN+rVV10 relaxation of the stack in our DFT code (187 atoms): 1,337 s on 32 vCPUs (AMD EPYC).", "r²SCAN+rVV10 gating of the stack with frozen ions in our DFT code (187 atoms): 1,329 s on 32 vCPUs (AMD EPYC).", "r²SCAN+rVV10 gating of the stack with relaxed ions in our DFT code (187 atoms): 6,507 s on 60 vCPUs (Intel Xeon).", "r²SCAN+rVV10 dielectric response of the bulk crystal in our DFT code (22 atoms): 235 s on 16 vCPUs (AMD EPYC)."]}